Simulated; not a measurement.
{"formula": "MgMo3S4", "space_group": "P-1", "property": "point defect", "of": {"defect": "Se on S's site", "site": ["S", "2i", 0.2101, 0.673, 0.2027]}, "method": {"name": "r²SCAN supercell at one k-point, searched from several starting structures in PBEsol, corrected for its size, and set against HSE06's band edges", "program": "VASP 6.6.1, with our DFT code for the band edges and the permittivity, and pydefect 0.10.1 for the correction"}, "notes": ["An electron that might trap itself beside it wasn't sought. Only the nearest neighbours are listed, so longer bonds may be left out.", "The remaining notes are on the crystal's structure and ground state.", "The gap in r²SCAN is typically 20 to 30% too narrow, by our tests."], "caution": "The crystal's structure or ground state is in some doubt; see the notes after the results.", "structure": {"cell": {"a": 6.691, "b": 6.627, "c": 6.571, "alpha": 98.09, "beta": 90.94, "gamma": 100.07}, "sites": [["Mg", "2i", 0.1026, 0.291, -0.0169], ["Mo", "2i", 0.2359, 0.0313, 0.4164], ["Mo", "2i", 0.3962, 0.7282, 0.5411], ["Mo", "2i", 0.4562, 0.0957, 0.7694], ["S", "2i", 0.1128, 0.8767, 0.7312], ["S", "2i", 0.2101, 0.673, 0.2027], ["S", "2i", 0.2894, 0.3616, 0.636], ["S", "2i", 0.402, 0.2061, 0.1441]], "relaxed_in": "r²SCAN", "starting_structure": "a calculated one from the Materials Project"}, "values": {"host_band_gap_eV": 1.89, "stable_charges": [0], "transition_levels": [], "formation_energy_with_fermi_level_at_valence_band_top_eV": {"0": 0.2}, "formation_energy_with_fermi_level_in_mid_gap_eV": 0.2, "growth_for_these_energies": {"favours_the_defect": "most", "chemical_potentials_from_elements_at_0_K_eV": {"Se": -1.18, "S": -1.42}, "in_equilibrium_with": ["solid MgMo₃SeS₃ from our own calculations"]}}, "ground_state": {"method": "r²SCAN", "program": "our DFT code", "energy_above_hull_meV_per_atom": 0, "magnetic_order": "none"}, "notes_on_the_results": {"notes": ["Charges from +2 to −2 were calculated, in a supercell of 48 atoms whose images lie 9.5 Å apart. There, at one mean-value k-point, away from Γ, VASP relaxed 17 defect structures with PBEsol, and then, with r²SCAN, the best at each charge that the defect held. A relaxation stops, often at its first step in the second functional, once it is predicted to gain under 4 meV more in the first or 8 meV in the second, and that gain is counted. One that runs out of steps may have up to 50 meV left. The size correction (after Kumagai and Oba) uses a static permittivity of 15 to 26 by axis. Of three sites it is on the one that is lowest at a charge of 0, by 0.03 and 0.32 eV in PBEsol. Its other charges were started only there, and on another site its levels may differ. Of the four sites that S has, only three were calculated.", "Aligned by the mean electrostatic potential, HSE06's valence-band top lies 0.37 eV below r²SCAN's, and its conduction-band bottom 0.19 eV above r²SCAN's, whose gap is 1.33 eV with the supercell's settings. Unless it is said below, a deep level stays put while those edges move, so its depth changes by that edge's shift.", "The defect is neutral at every Fermi level, with no level in the gap.", "At a charge of 0, it has 2 Mg at 2.53 to 2.75 Å and 3 Mo at 2.57 to 2.69 Å, where S had 2 Mg at 2.47 to 2.70 Å and 3 Mo at 2.47 to 2.56 Å.", "The remaining notes are on the crystal's structure and ground state.", "The crystal's relaxation moved far from the starting structure."], "on_the_method": {"known_error": "This sort of defect wasn't checked systematically, but donors' levels deeper than 0.1 eV were 0.4 eV from measured ones on average, and anion vacancies' 0.6 eV; formation energies were 0.5 eV off for Schottky and Frenkel pairs, nearly all in halides, and a like calculation of neutral oxygen vacancies was 0.8 eV off."}}, "run_times": {"this_property": ["Our DFT code, r²SCAN single point (16 atoms, 36 k-points): 9 s on 4 vCPUs (AMD EPYC).", "Our DFT code, HSE06 single point with band energies (16 atoms, 60 k-points, bands at 10 k-points): 6.1 min on 16 vCPUs (Intel Xeon).", "Our DFT code, r²SCAN single point with band energies (16 atoms, 80 k-points, bands at 4 k-points): 5 s on 16 vCPUs (AMD EPYC).", "Our DFT code, r²SCAN DFPT Γ-point phonons, permittivity and Born charges with their ground state (16 atoms, 90 k-points, further k-points of its own for the field's response): 74 s on 16 vCPUs (AMD EPYC).", "pydefect, finite-size charge corrections, 12 runs: 2 to 3 s each on 4 vCPUs (AMD EPYC), summing to 34 s.", "Its runs, timed or not, include those on the perfect crystal, and any on an element, but not those behind its hull of competing phases."]}}